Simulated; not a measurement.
{"formula": "BiCu2AlSe4", "space_group": "I-42m", "property": "band gap under pressure", "method": {"name": "r²SCAN+rVV10, from cells of slightly less and more volume with the shape and atoms relaxed, at 0 K", "program": "dft", "known_error": "In our tests of r²SCAN on nine mostly stiff crystals without moments, the gap's dE/d ln V was on average 1.0 eV from the measured one and its dE/dP 7 meV per GPa, though a soft crystal's error per GPa can be many times that."}, "notes": ["The remaining notes are on the crystal's structure and ground state.", "The ground state's two gaps alone don't show whether spin–orbit coupling has inverted the bands.", "r²SCAN+rVV10 puts Cu's and Ag's filled d levels too high, so such a compound's gap is typically 0.6 to 1.1 eV too narrow, and can close.", "With spin–orbit coupling a gap in r²SCAN+rVV10 is usually too narrow, unless the bands are inverted, so it needn't be nearer the real one than the gap without."], "caution": "Some of these results are doubtful; see the notes after them.", "structure": {"cell": {"a": 5.896, "c": 11.106}, "sites": [["Bi", "2a", 0, 0, 0], ["Cu", "4d", 0, 0.5, 0.25], ["Al", "2b", 0, 0, 0.5], ["Se", "8i", 0.2176, 0.2176, 0.359]], "relaxed_in": "r²SCAN+rVV10", "starting_structure": "a calculated one from the Alexandria database"}, "values": {"gap_slope_with_pressure_meV_per_GPa": -18.8, "gap_slope_with_log_volume_eV": 1.21, "least_direct_gap_slope_with_log_volume_eV": 1.02, "hydrostatic_bulk_modulus_GPa": 64.2}, "ground_state": {"method": "r²SCAN+rVV10", "program": "dft", "energy_above_hull_meV_per_atom": 87, "band_gap_eV": 0.39, "band_gap_with_spin_orbit_eV": 0.12, "magnetic_order": "none"}, "notes_on_the_results": {"notes": ["With 1% less and more volume (steps of 0.01 in ln V), and the shape and atoms relaxed, the pressure changes by +0.66 and −0.63 GPa, which is a bulk modulus of 64.2 GPa. Each 1% of volume changes a by 0.25% and c by 0.50%.", "The r²SCAN+rVV10 gap changes by −12 meV when squeezed and by +12 meV when stretched, so dE/d ln V is 1.21 eV and dE/dP is −18.8 meV per GPa.", "The least direct gap changes by −11 meV when squeezed and by +10 meV when stretched, so its dE/d ln V is 1.02 eV and its dE/dP is −15.9 meV per GPa.", "Spin–orbit coupling more than halves the gap in r²SCAN+rVV10, so these values, which leave it out, may be far off."]}, "run_times": {"this_property": ["r²SCAN+rVV10 relaxation in a fixed cell, 5 runs (8 atoms, 200 k-points): from 7 s (1 step) to 29 s (4 steps) on 16 vCPUs, summing to 68 s.", "r²SCAN+rVV10 single point with band energies, 3 runs (8 atoms, 147 k-points, bands at 38 k-points): 16 to 17 s each on 4 vCPUs (AMD EPYC), summing to 49 s.", "Together these used 21 vCPU-minutes."]}}